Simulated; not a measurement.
{"material": "amorphous Al₆₅Si₃₅ oxynitride with 37% N", "family": "silicate glasses and oxynitrides", "design": {"base": "Al", "second": "Si", "second_percent": 35, "third": null, "third_percent": 0, "fourth": null, "fourth_percent": 0, "nitrogen": 37}, "nominal_atomic_percent": {"Al": 26.93, "N": 21.67, "O": 36.9, "Si": 14.5}, "method": "One cell of this glass, which learned potentials quenched from the melt and DFT then relaxed. One cell's values scatter about the glass's. Springs kept the hot anions from pairing. So fast a quench leaves more disorder than a real glass has, and the composition may really crystallise or unmix. VASP then calculated the cells in r²SCAN+rVV10 at one k-point, without spin. A learned potential proposes how the ions follow a strain or a field, and directions in which it slides are pinned. That can leave one cell's modulus a fifth too high. The moduli are Voigt's averages, an upper bound. Neighbours are counted within 1.32 times the cation's usual distance to its three nearest anions, and their means are over the cations. The mean bond length averages each kind of bond's median. The formation energy is from the elements' crystals and molecules, with no correction. The electrons' responses are plain r²SCAN's. The spectrum is of independent electrons on a finer mesh, with the empty bands raised by HSE06's shift. Tauc's line is fitted where α is 30,000 to 200,000 per cm, and no gap is given where it ends well below the cells' lowest transitions. The index is at 633 nm, from ε∞ in a finite field, with that spectrum's dispersion.", "check_against_measurements": {"summary": "Against measurements on dense films and bulk glasses of oxides and oxynitrides, this method's mean error, and its root-mean-square error in a change, were: density 1% low and 5% (45 cases); Young's modulus 18% low and 21% (29 cases); index 1% high and 3% (34 cases); dielectric constant κ 3% low and 37% (76 cases); Tauc gap 13% low and 23% (31 cases, and 1 with no value). Over amorphous materials of all sorts, they were 1% high and 2% for 50 bond lengths, and 1% high and 13% for 53 coordination numbers. No formation energy or thermal conductivity was compared.", "properties": {"density": {"bar": "met", "least_change_taken_as_resolved": "12%"}, "Young's modulus": {"bar": "missed, with an error in a change of 21% (23% among films), against a bar of 11% and 64% for predicting no change", "least_change_taken_as_resolved": "26%"}, "refractive index": {"bar": "missed, with an error in a change of 4.1% among films, against a bar of 3.5% and 19% for predicting no change", "least_change_taken_as_resolved": "7%"}, "dielectric constant κ": {"bar": "missed, with an error in a change of 37% (45% among films), against a bar of 15% and 90% for predicting no change", "least_change_taken_as_resolved": "45%"}, "Tauc gap": {"bar": "missed, with an error in a change of 23%, against a bar of 9% and 39% for predicting no change", "least_change_taken_as_resolved": "26%"}, "mean bond length": {"bar": "missed, with an error in a change of 2.7% among films, against a bar of 2% and 22% for predicting no change", "least_change_taken_as_resolved": "4%"}, "mean coordination number": {"bar": "missed, with an error in a change of 13% (15% among films), against a bar of 10% and 69% for predicting no change", "least_change_taken_as_resolved": "17%"}}}, "atoms_in_the_cell": {"Al": 27, "N": 21, "O": 37, "Si": 14}, "density_g_per_cm3": 3.017, "youngs_modulus_gpa": 170.26, "mean_coordination": 4.171, "mean_bond_length_angstrom": 1.787, "formation_energy_ev_per_atom": -2.393, "static_dielectric_constant": 8.129, "refractive_index": 1.793, "tauc_gap_ev": 5.104, "bulk_modulus_gpa": 116.65, "shear_modulus_gpa": 67.739, "electronic_dielectric_constant": 3.149, "hse06_gap_between_levels_at_gamma_ev": 4.455, "failures": [], "structure_from_the_learned_potential": {"cubic_cell_side_angstrom": 10.361, "positions_angstrom": {"Al": [[0.85, 8.746, 5.442], [8.98, 4.612, 2.54], [5.46, 2.755, 8.514], [3.794, 7.285, 9.282], [9.708, 6.06, 5.166], [4.681, 5.75, 7.345], [10.322, 2.356, 0.883], [7.585, 2.491, 4.474], [7.107, 1.416, 0.916], [1.743, 6.196, 7.21], [2.2, 1.252, 4.851], [6.331, 0.021, 3.327], [1.67, 4.854, 1.91], [6.926, 0.029, 8.38], [3.321, 8.677, 1.254], [9.698, 0.018, 7.835], [7.683, 6.622, 1.56], [3.238, 9.039, 6.841], [5.054, 1.216, 5.955], [4.509, 2.294, 3.398], [6.045, 8.985, 0.711], [8.643, 8.803, 5.05], [2.932, 3.949, 9.651], [3.304, 5.444, 4.305], [4.486, 1.169, 0.305], [0.21, 7.665, 2.789], [2.225, 9.935, 9.406]], "N": [[3.553, 2.241, 5.562], [5.926, 1.526, 4.354], [0.163, 3.709, 2.101], [0.323, 0.815, 1.877], [5.252, 9.057, 2.502], [8.694, 6.924, 8.437], [6.105, 0.282, 10.128], [6.791, 8.763, 7.274], [0.918, 5.911, 9.024], [7.473, 7.971, 0.46], [6.205, 6.341, 2.642], [0.893, 0.541, 8.597], [3.141, 5.265, 6.188], [8.324, 7.102, 5.639], [1.976, 4.565, 3.658], [2.981, 0.182, 0.687], [9.713, 9.166, 3.571], [8.553, 2.382, 0.416], [2.3, 8.107, 10.011], [8.861, 4.12, 8.54], [7.415, 3.81, 3.173]], "O": [[8.85, 1.388, 4.015], [4.667, 9.809, 5.869], [2.368, 3.223, 7.87], [3.664, 6.86, 3.31], [1.939, 9.005, 2.44], [9.703, 4.498, 4.347], [4.077, 2.509, 9.592], [2.952, 4.437, 0.91], [7.74, 0.239, 2.152], [0.639, 7.169, 4.5], [1.128, 6.538, 1.514], [0.834, 2.242, 4.608], [2.904, 1.195, 3.154], [5.408, 7.54, 4.963], [1.76, 7.913, 6.77], [1.105, 2.876, 9.883], [10.07, 8.004, 0.136], [9.108, 6.469, 2.643], [4.706, 4.191, 3.682], [5.836, 1.316, 7.54], [2.107, 9.979, 5.473], [6.494, 3.512, 9.64], [3.465, 10.016, 8.233], [7.916, 3.14, 6.072], [0.098, 5.552, 6.735], [4.127, 7.524, 7.553], [4.858, 3.824, 7.259], [7.033, 9.488, 4.723], [8.375, 1.276, 7.835], [9.782, 9.497, 6.291], [4.685, 7.945, 0.267], [6.379, 6.022, 7.28], [5.356, 1.824, 1.772], [0.052, 2.582, 7.176], [8.592, 9.58, 8.997], [3.755, 5.5, 8.94], [8.189, 5.051, 0.771]], "Si": [[9.354, 0.328, 2.907], [1.933, 0.285, 2.058], [8.803, 2.82, 7.349], [1.081, 2.192, 8.382], [8.657, 8.1, 9.683], [6.132, 4.785, 3.166], [3.37, 3.572, 6.567], [8.029, 3.804, 10.029], [9.746, 5.582, 8.278], [1.023, 7.066, 10.277], [7.53, 7.146, 7.158], [0.646, 3.604, 3.811], [5.148, 7.526, 3.313], [5.96, 8.807, 5.819]]}}, "structure_relaxed_by_dft": {"cubic_cell_side_angstrom": 10.339, "positions_angstrom": {"Al": [[0.847, 8.716, 5.447], [8.972, 4.61, 2.535], [5.445, 2.746, 8.492], [3.802, 7.274, 9.258], [9.696, 6.043, 5.154], [4.683, 5.734, 7.334], [10.296, 2.349, 0.874], [7.559, 2.492, 4.461], [7.08, 1.423, 0.914], [1.75, 6.176, 7.21], [2.184, 1.239, 4.842], [6.304, 0.029, 3.32], [1.684, 4.827, 1.916], [6.913, 0.03, 8.363], [3.324, 8.656, 1.257], [9.671, 0.028, 7.809], [7.684, 6.616, 1.553], [3.229, 9.02, 6.823], [5.04, 1.21, 5.946], [4.482, 2.294, 3.398], [6.036, 8.975, 0.708], [8.617, 8.777, 5.035], [2.928, 3.943, 9.633], [3.293, 5.44, 4.3], [4.465, 1.174, 0.305], [0.239, 7.665, 2.782], [2.22, 9.914, 9.381]], "N": [[3.539, 2.236, 5.544], [5.906, 1.533, 4.348], [0.167, 3.696, 2.096], [0.305, 0.803, 1.861], [5.223, 9.046, 2.494], [8.703, 6.931, 8.418], [6.083, 0.289, 10.106], [6.78, 8.745, 7.256], [0.927, 5.881, 9.018], [7.465, 7.967, 0.46], [6.191, 6.333, 2.62], [0.89, 0.543, 8.572], [3.136, 5.264, 6.178], [8.301, 7.077, 5.623], [1.991, 4.514, 3.665], [2.965, 0.181, 0.687], [9.689, 9.142, 3.564], [8.53, 2.378, 0.411], [2.306, 8.094, 9.985], [8.83, 4.121, 8.518], [7.402, 3.801, 3.147]], "O": [[8.818, 1.384, 4.007], [4.648, 9.784, 5.847], [2.36, 3.23, 7.853], [3.643, 6.846, 3.287], [1.916, 8.971, 2.423], [9.681, 4.487, 4.335], [4.057, 2.497, 9.557], [2.969, 4.383, 0.929], [7.709, 0.242, 2.147], [0.649, 7.154, 4.5], [1.152, 6.512, 1.522], [0.812, 2.216, 4.605], [2.887, 1.181, 3.15], [5.387, 7.512, 4.947], [1.752, 7.897, 6.781], [1.104, 2.873, 9.862], [10.064, 7.986, 0.15], [9.106, 6.459, 2.632], [4.7, 4.19, 3.686], [5.823, 1.31, 7.522], [2.106, 9.945, 5.46], [6.465, 3.504, 9.629], [3.468, 10.0, 8.216], [7.889, 3.155, 6.051], [0.1, 5.542, 6.724], [4.124, 7.506, 7.526], [4.854, 3.816, 7.235], [7.01, 9.462, 4.705], [8.352, 1.284, 7.808], [9.752, 9.471, 6.277], [4.687, 7.929, 0.265], [6.381, 6.004, 7.309], [5.326, 1.822, 1.775], [0.051, 2.596, 7.155], [8.577, 9.575, 8.978], [3.756, 5.489, 8.933], [8.18, 5.05, 0.762]], "Si": [[9.324, 0.32, 2.9], [1.914, 0.281, 2.049], [8.778, 2.83, 7.327], [1.078, 2.194, 8.358], [8.654, 8.097, 9.671], [6.117, 4.773, 3.135], [3.361, 3.571, 6.546], [8.004, 3.799, 10.007], [9.734, 5.571, 8.268], [1.039, 7.044, 10.266], [7.526, 7.132, 7.148], [0.643, 3.581, 3.805], [5.13, 7.512, 3.296], [5.941, 8.781, 5.805]]}}, "run_times": ["melt and quench on the learned potential PET-MAD-S 1.6, 6 runs (99 to 101 atoms): 6,223 to 6,565 s each on 4 vCPUs (AMD EPYC).", "r²SCAN+rVV10 relaxation in VASP, 6 runs (99 to 101 atoms): 173 to 317 s each on 16 vCPUs (AMD EPYC, Intel Xeon).", "r²SCAN response to a field in VASP, 4 runs (99 atoms): 382 to 799 s each on 16 vCPUs (AMD EPYC, Intel Xeon).", "r²SCAN+rVV10 force constants in VASP, 4 runs (99 atoms): 399 to 641 s each on 16 vCPUs (AMD EPYC, Intel Xeon).", "r²SCAN+rVV10 elastic constants in VASP, 6 runs (99 to 101 atoms): 480 to 762 s each on 16 vCPUs (AMD EPYC, Intel Xeon).", "HSE06 levels in VASP, 4 runs (99 atoms): 69 to 104 s each on 16 vCPUs (Intel Xeon).", "r²SCAN optical spectrum in VASP, 4 runs (99 atoms): 337 to 701 s each on 16 vCPUs (AMD EPYC, Intel Xeon)."]}